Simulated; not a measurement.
{"formula": "Na6PbO5", "space_group": "I4mm", "property": "spin–orbit splittings at the band edges", "method": {"name": "r²SCAN with spin–orbit coupling", "program": "dft", "known_error": "In our tests on 11 semiconductors with no atom heavier than tellurium, r²SCAN's split-off energies were typically 5% under the measured ones (in Carrier and Wei, arXiv:cond-mat/0403409), while its gaps are usually too narrow, and its spin splittings have had only one test against measurement (Sakano et al., arXiv:1205.3005)."}, "notes": ["The bands, and so the gap, were made self-consistent with spin–orbit coupling, with no atom moved.", "The remaining notes are on the crystal's structure and ground state.", "The gap in r²SCAN is typically 20 to 30% too narrow, by our tests."], "values": {"r²SCAN_gap_without_the_coupling_eV": 1.76, "r²SCAN_gap_with_the_coupling_eV": 1.78, "valence_top_at": "Γ", "conduction_bottom_at": "Γ", "valence_spin_splitting_meV": 0, "valence_spin_splitting_coefficient_α_eV_Å": "under 0.05", "conduction_spin_splitting_meV": 0, "conduction_spin_splitting_coefficient_α_eV_Å": "under 0.05"}, "structure": {"cell": {"a": 7.71, "c": 5.522}, "sites": [["Na", "4b", 0, 0.5, 0], ["Na", "8c", 0.1986, 0.1986, 0.098], ["Pb", "2a", 0, 0, 0.6578], ["O", "2a", 0, 0, 0.2748], ["O", "8d", 0.2725, 0, 0.7603]], "relaxed_in": "r²SCAN", "starting_structure": "a calculated one from the Materials Project"}, "ground_state": {"method": "r²SCAN", "program": "dft", "energy_above_hull_meV_per_atom": 0, "magnetic_order": "none"}, "notes_on_the_results": {"notes": ["Without the coupling, neither edge is a threefold level that lies clear of the other bands, so no split-off energy is given.", "Spins at the valence edge: the band's two branches lie within 1 meV of each other. Near Γ they have no splitting that is linear in k, or one with a coefficient under 0.05 eV Å.", "Spins at the conduction edge: the band's two branches lie within 1 meV of each other. Near Γ they have no splitting that is linear in k, or one with a coefficient under 0.05 eV Å. The fit gives about 0.031, which is too small to be resolved here."]}, "run_times": {"this_property": ["r²SCAN+SOC single point with band energies (12 atoms, 4×4×4 k-mesh, with a search for the band edges over many further k-points): 18 s on 16 vCPUs (AMD EPYC)."]}}